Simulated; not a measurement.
{"formula": "Ti3Mn2Ag", "space_group": "P4/mmm", "property": "electric field gradients and quadrupole couplings", "method": {"name": "r²SCAN", "program": "dft", "known_error": "In our tests on 74 crystals, 83 quadrupole couplings of various elements lay typically 10% from the measured ones, and within 25% four times in five, though small ones can be far off."}, "notes": ["The gradients are for atoms at rest. Vzz is the tensor's principal value of largest size. A coupling is the size of eQVzz/h, for the isotope's tabulated quadrupole moment Q (Stone, IAEA, INDC(NDS)-0833, 2021). A site's number counts its element's sites in the structure's order."], "caution": "Some of these results are doubtful; see the notes after them.", "values": {"sites": {"Ti1": {"Vzz_1e21_V_per_m2": -1.32, "asymmetry": 0.0, "isotope": "49Ti", "quadrupole_coupling_size_MHz": 7.87, "highest_NQR_line_MHz": 1.69}, "Ti2": {"Vzz_1e21_V_per_m2": 2.16, "asymmetry": 0.0, "isotope": "49Ti", "quadrupole_coupling_size_MHz": 12.9, "highest_NQR_line_MHz": 2.76}, "Mn": {"Vzz_1e21_V_per_m2": 2.43, "asymmetry": 0.0, "Vzz_axis": "along c", "isotope": "55Mn", "quadrupole_coupling_size_MHz": 19.4, "highest_NQR_line_MHz": 5.81}, "Ag": {"Vzz_1e21_V_per_m2": -7.83, "asymmetry": 0.0}}}, "structure": {"cell": {"a": 2.984, "c": 9.746}, "sites": [["Ti", "1a", 0, 0, 0], ["Ti", "2g", 0, 0, 0.2939], ["Mn", "2h", 0.5, 0.5, 0.1573], ["Ag", "1d", 0.5, 0.5, 0.5]], "relaxed_in": "r²SCAN", "starting_structure": "a calculated one from the Open Quantum Materials Database"}, "ground_state": {"method": "r²SCAN", "program": "dft", "energy_above_hull_meV_per_atom": 21, "magnetic_order": "none"}, "notes_on_the_results": {"notes": ["By Löwdin's projections, Mn's d orbitals hold 6.06 electrons, and dxy + dx²−y² − (dxz + dyz)/2 − dz² is −0.03, with z along the axis of Vzz. These counts move charge from anions to cations, so they compare only between sites with like neighbours, and to about 0.03 electron. A positive imbalance makes Vzz more positive, but uneven p orbitals, which aren't counted, often outweigh it.", "At Ti1, Ti2 and Ag, a coarser mesh of k-points may change the gradient by up to a quarter, or by 0.04 × 10²¹ V/m² where it is small."]}, "run_times": {"this_property": ["r²SCAN single point with electric field gradients (6 atoms, 4,332 k-points): 16 s on 16 vCPUs (AMD EPYC).", "r²SCAN single point with electric field gradients (6 atoms, 2,250 k-points): 35 s on 4 vCPUs (AMD EPYC).", "r²SCAN single point (6 atoms, 1,014 k-points): 15 s on 4 vCPUs (AMD EPYC).", "Together these used 7.6 vCPU-minutes."]}}